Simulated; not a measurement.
{"formula": "Rb2TeBr6", "space_group": "Fm-3m", "property": "relaxed structure and ground state", "method": {"name": "vdW-DF2", "program": "VASP 6.6.1", "in_general": "The crystal is relaxed with density functional theory in VASP, a plane-wave PAW code, using vdW-DF2, a nonlocal van der Waals functional, with spin. DFT starts from a learned potential's guess (PET-MAD or PET-OMat) where that lies near the starting structure, and from the starting structure too where the guess goes far. A few collinear magnetic orders are tried wherever a moment survives, and the relaxation keeps the starting symmetry unless such an order lowers it. All this is at 0 K, for perfectly ordered crystals, without zero-point energy, spin–orbit coupling or a Hubbard U. VASP gives the energies, forces and stresses, and our own optimiser moves the atoms and the cell, with the stress corrected for the finite cutoff."}, "structure": {"cell": {"a": 11.07}, "sites": [["Rb", "8c", 0.25, 0.25, 0.25], ["Te", "4a", 0, 0, 0], ["Br", "24e", 0.2534, 0, 0]], "relaxed_in": "vdW-DF2", "starting_structure": "a calculated one from the Materials Project", "before_relaxation": {"space_group": "Fm-3m", "cell": {"a": 11.128}, "sites": [["Rb", "8c", 0.25, 0.25, 0.25], ["Te", "4a", 0, 0, 0], ["Br", "24e", 0.2457, 0, 0]]}}, "values": {"volume_Å3_per_atom": 37.68, "density_g_per_cm3": 3.81, "formation_energy_eV_per_atom": -1.094, "band_gap_eV": 1.76, "least_direct_gap_eV": 2.01, "magnetic_order": "none"}, "notes_on_the_results": {"notes": ["Relaxed Rb₂TeBr₆: space group Fm-3m, 9 atoms in the primitive cell, 37.68 Å³ per atom, 3.81 g/cm³", "Neighbours: Rb has 12 Br at 3.91 Å [RbBr₁₂ cuboctahedron]. Te has 6 Br at 2.80 Å [TeBr₆ octahedron]. Br has 1 Te at 2.80 Å and 4 Rb at 3.91 Å.", "Formation energy: −1.094 eV per atom, from bcc Rb (space group Im-3m), trigonal Te (space group P3_121) and solid Br₂ (space group Cmce).", "Magnetism: no moments survive from a start with parallel spins.", "Band gap (vdW-DF2): 1.76 eV, indirect, from W to L. The least direct gap is 2.01 eV, at L."]}, "run_times": {"this_calculation": ["The learned potential PET-MAD, first guess at the structure, which DFT may not use (9 atoms): 13 s on 4 vCPUs (AMD EPYC).", "VASP, vdW-DF2 single point (9 atoms, 16 k-points, spin-polarised, light settings): 59 s on 16 vCPUs (AMD EPYC).", "The learned potential PET-OMat, finite-difference Hessian to precondition DFT's relaxation, 2 runs (9 atoms): 9 to 10 s each on 4 vCPUs (AMD EPYC).", "VASP, vdW-DF2 relaxation, 2 runs (9 atoms): 2.1 min (16 k-points, 4 steps) and 2.4 min (4×4×4 k-mesh, 3 steps) on 16 vCPUs (AMD EPYC).", "VASP, vdW-DF2 single point with band energies (9 atoms, 3×3×3 k-mesh, bands at 33 k-points): 87 s on 16 vCPUs (AMD EPYC).", "Together these used 1.9 vCPU-hours."]}}